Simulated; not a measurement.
{"formula": "Hf3Ti3CoTe2", "space_group": "P-62m", "property": "electric field gradients and quadrupole couplings", "method": {"name": "r²SCAN", "program": "dft", "known_error": "In our tests on 74 crystals, 83 quadrupole couplings of various elements lay typically 10% from the measured ones, and within 25% four times in five, though small ones can be far off."}, "notes": ["The gradients are for atoms at rest. Vzz is the tensor's principal value of largest size. A coupling is the size of eQVzz/h, for the isotope's tabulated quadrupole moment Q (Stone, IAEA, INDC(NDS)-0833, 2021).", "Spin–orbit coupling is left out, which can move the gradients at and beside Hf and Te. In our tests it moved some heavy elements' by next to nothing, and Bi's in Bi₂Se₃ by over half."], "caution": "Some of these results are doubtful; see the notes after them.", "structure": {"cell": {"a": 7.529, "c": 3.483}, "sites": [["Hf", "3f", 0.2408, 0, 0], ["Ti", "3g", 0.5973, 0, 0.5], ["Co", "1b", 0, 0, 0.5], ["Te", "2c", "1/3", "2/3", 0]], "relaxed_in": "r²SCAN", "starting_structure": "a calculated one from the Open Quantum Materials Database"}, "values": {"sites": {"Hf": {"Vzz_1e21_V_per_m2": -13.7, "asymmetry": 0.61, "isotope": "177Hf", "quadrupole_coupling_size_MHz": 1115, "highest_NQR_line_MHz": 230}, "Ti": {"Vzz_1e21_V_per_m2": -4.83, "asymmetry": 0.88, "isotope": "49Ti", "quadrupole_coupling_size_MHz": 28.9, "highest_NQR_line_MHz": 5.68}, "Co": {"Vzz_1e21_V_per_m2": 6.4, "asymmetry": 0.0, "Vzz_axis": "along c", "isotope": "59Co", "quadrupole_coupling_size_MHz": 65.0, "highest_NQR_line_MHz": 13.9}, "Te": {"Vzz_1e21_V_per_m2": -6.18, "asymmetry": 0.0}}}, "ground_state": {"method": "r²SCAN", "program": "dft", "energy_above_hull_meV_per_atom": 55, "magnetic_order": "none"}, "notes_on_the_results": {"notes": ["By Löwdin's projections, Co's d orbitals hold 7.88 electrons, and dxy + dx²−y² − (dxz + dyz)/2 − dz² is +0.08, with z along the axis of Vzz. These counts move charge from anions to cations, so they compare only between sites with like neighbours, and to about 0.03 electron. A positive imbalance makes Vzz more positive, but uneven p orbitals, which aren't counted, often outweigh it.", "At Hf, Ti and Te, a coarser mesh of k-points may change the gradient by up to a quarter, or by 0.04 × 10²¹ V/m² where it is small.", "Where the asymmetry is near 1, Vzz's sign and axis say little."]}, "run_times": {"this_property": ["r²SCAN single point with electric field gradients (9 atoms, 2,783 k-points): 55 s on 16 vCPUs (Intel Xeon).", "r²SCAN single point with electric field gradients (9 atoms, 1,458 k-points): 2.0 min on 4 vCPUs (Intel Xeon).", "r²SCAN single point (9 atoms, 686 k-points): 83 s on 4 vCPUs (Intel Xeon).", "Together these used 28 vCPU-minutes."]}}